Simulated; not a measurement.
{"formula": "K4ScNp3O12", "space_group": "Im-3m", "property": "magnetic ground state among collinear orders", "method": {"name": "r²SCAN", "program": "dft", "known_error": "On compounds of Ce, Yb and the actinides in our tests, it told rightly whether a magnet has a net moment or is an antiferromagnet in 29 of 41, and gave moments to 30 of 43 that have no magnetic order."}, "notes": ["The moments are spins alone, and a site's is that within a sphere whose radius is about 0.4 of its atom's shortest bond.", "A label such as O1 counts that element's sites, in the structure's order.", "The values with spin–orbit coupling rest on a further run, with no atom moved and the spins started along c. All the others leave it out. A small change in an actinide's spin doesn't show that the coupling matters little.", "A partly filled 5f shell has several states in r²SCAN, and a calculation can end in one that is up to 0.1 eV per atom above the lowest, with another gap and another ranking of the magnetic orders.", "The moments on neptunium are the spins alone, without the orbital moment, which opposes the spin and is usually as large or larger. The real moments on neptunium, and their order, may be quite different, or they may vanish.", "r²SCAN puts the filled 5f levels of neptunium too high and the empty ones too low, so the real gap may be much wider than r²SCAN's, as it was by 1.5 to 2 eV in our tests of three dioxides.", "With spin–orbit coupling a gap in r²SCAN is usually too narrow, so it needn't be nearer the real one than the gap without."], "caution": "Some of these results are doubtful; see the notes after them.", "structure": {"cell": {"a": 8.409}, "sites": [["K", "8c", 0.25, 0.25, 0.25], ["Sc", "2a", 0, 0, 0], ["Np", "6b", 0, 0.5, 0.5], ["O", "12d", 0.25, 0, 0.5], ["O", "12e", 0.2585, 0, 0]], "relaxed_in": "r²SCAN", "starting_structure": "a calculated one from the Alexandria database"}, "values": {"magnetic_order": "antiferromagnetic", "kind_of_order_is_decided_in_this_method": false, "net_moment_μB_per_formula_unit": 0.0, "site_moments_μB": {"Np": [1.69, -1.69, 1.04, -1.04], "O1": [0.06, -0.06, 0.0], "O2": [0.08, -0.08, 0.05, -0.05]}, "with_spin_orbit": {"sizes_of_spin_moments_μB": {"Np": {"from": 1.01, "to": 1.25}}}, "without_it_on_the_same_k_points": {"sizes_of_spin_moments_μB": {"Np": {"from": 1.04, "to": 1.69}}}, "list_of_orders_from_another_structure_or_filling": [{"order": "spins opposed in 2/3 of the Np–Np pairs at 4.20 Å", "energy_meV_per_magnetic_atom": -22}, {"order": "parallel spins", "energy_meV_per_magnetic_atom": 0}, {"order": "the ground state's order (spins opposed in 1/3 of the Np–Np pairs at 4.20 Å)", "energy_meV_per_magnetic_atom": 1.7}, {"order": "spins opposed in all of the Np–Np pairs at 4.20 Å", "energy_meV_per_magnetic_atom": 27}]}, "ground_state": {"method": "r²SCAN", "program": "dft", "energy_above_hull_meV_per_atom": 22}, "notes_on_the_results": {"notes": ["The lowest orders lie so close that the rougher and the final runs rank them differently, so the kind of order isn't decided.", "By their coarse meshes of k-points, the list's energies can be several meV off.", "Spins are opposed in 1/3 of the Np–Np pairs at 4.20 Å and in 2/3 at 5.95 Å. The spins form alternating (100) layers, 4.2 Å apart. The pairs that O bridges at over 140° are Np–O–Np at 4.20 Å (180°), 1/3 opposed.", "This is the lowest state found from 13 collinear starts. The list's distances and energies, per Np, are from rougher runs with fewer k-points, on the structure to which parallel spins first relaxed. With the two compared states relaxed and with the full k-points, this state lies 1.9 meV per Np below parallel spins. The order that is lowest in the list ends 2.3 meV per Np above this one. The list leaves out the state without moments, which lies at +527.", "Parallel spins gain 40 meV per Np on leaving the crystal's symmetry, under which the electrons share a degenerate level's orbitals equally. That comes from filling some of those orbitals rather than others, together with the distortion, and mostly from the filling if the atoms hardly move. The comparison of the orders allows for it.", "Spin–orbit coupling, which the search of orders leaves out, splits an f shell's levels by itself, so the real crystal may gain nothing by distorting.", "In its magnetic order, a distortion shifts atoms by up to 0.06 Å, which is averaged out in the structure that is given. Before that averaging, 2/3 of Np has 6 O (2 at 2.03, 2 at 2.04 and 2 at 2.10 Å) and 1/3 has 6 O (2 at 2.02 and 4 at 2.17 Å).", "The list is from before parallel spins gained 40 meV per Np, so its differences hold much of that gain, and aren't couplings of the spins."]}}